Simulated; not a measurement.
{"material": "amorphous Mo₄₁B₄₀W₁₉", "nominal_atomic_percent": {"B": 40.0, "Mo": 41.0, "W": 19.0}, "how_its_cells_were_made": "The learned potential PET-MAD-S 1.6 cooled 6 melts of about 100 atoms (starting temperature 4100 to 4500 K) at 110 to 120 K/ps, with its pressure corrected to DFT's, to 45% of their starting temperature, and then to 300 K in a few ps. VASP, in r²SCAN at one k-point, without spin, then relaxed each glass's atoms and volume at 0 K. So fast a quench leaves more disorder than a real glass has, and the composition may really crystallise or unmix.", "cells": 5, "density": {"method": "The volume that VASP's r²SCAN gave after the learned potential's quench.", "known_error": "Against 31 measured amorphous metals it was 3% high on average, and its root-mean-square error in a change was 9%.", "g_per_cm3": 10.8}, "resistivity": {"method": "Calculated by the Kubo–Greenwood formula, in r²SCAN without spin, by our plane-wave PAW DFT code, at 500 eV on a shifted 3×3×3 mesh. The formula's delta function is broadened to a half-width of 0.1 eV at 1/e of its height. The cells' conductivities are averaged over the axes and then over the cells. The structure is VASP's relaxed one, with no thermal motion, so the temperature enters only by the Fermi function. Spin–orbit coupling, localisation beyond the cell, and a real sample's impurities, voids and surfaces are left out.", "known_error": "It narrowly missed our bar on 93 measured amorphous metals with under 40% of Mn, Fe and Co. It was about 10% low on average, and the root-mean-square error of the logarithm was 26% (32% among films), against 53% for one constant. By a split made afterwards, the 71 that are based on transition metals give 21% against 28%, with 83% of clearly different pairs in the right order, where our bar is 85%. All ten that measure over 300 µΩ cm came out at 0.4 to 0.7 of that. Only one of the 93 held nitrogen, and none was a boride or phosphide of an early transition metal.", "numerical_tests": "In tests on other cells, a 4×4×4 mesh moved seven resistivities by −2 to +7%. In PBEsol, 200 atoms moved three glasses' by about 1%, and raised a better conductor's by 19%. Our own sum on VASP's matrix elements agreed within 3% in three cells, in r²SCAN and PBEsol.", "cautions": ["Some of these results are doubtful; see the notes after them."], "at_300_k_microohm_cm": 154.0, "its_standard_error_over_the_cells": 5.0, "by_cell_microohm_cm": {"1": 155.0, "2": 163.0, "3": 135.0, "4": 155.0, "5": 164.0}, "at_other_broadenings_microohm_cm": {"0.05 eV": 169.0, "0.2 eV": 148.0, "0.4 eV": 143.0}, "notes_on_the_results": {"cautions": ["In cells 1, 2 and 5, the program found no broadening at which the conductivity is level at 300 K.", "Among the checked alloys that were calculated at 100 to 200 µΩ cm, one constant did as well as this method (22%), so a small difference from another such alloy may not be real."]}}, "thermal_conductivity": {"method": "The electrons' part is from the same Kubo–Greenwood sums, in r²SCAN without spin, by our plane-wave PAW DFT code. The vibrations' part is by the harmonic theory of Allen and Feldman, in r²SCAN without spin, by our plane-wave PAW DFT code. That relaxed the atoms of cells 1 and 2 again, and found the force constants by perturbation theory, at 500 eV and Γ with the levels smeared by 0.2 eV. They were interpolated to 4×4×4 wavevectors, and the theory's delta function was given a standard deviation of 0.74 to 0.76 meV. The structure is frozen at every temperature. Anharmonicity and the long free paths of sound waves are left out.", "known_error": "It failed our check on 17 totals from laboratories, with a root-mean-square error of the logarithm of 44%, against 42% for a guess from one resistivity for all. Without one paper's three Fe–Sn films, whose values are indirect, those are 27 and 39%. By a split made afterwards, the seven non-magnetic ones, all bulk glasses of Zr or Pd, give 9 and 15%, but are too few to judge by. The electrons' part has the resistivity's error. In five non-magnetic glasses the vibrations' part was 0.4 to 0.8 of what the measured total leaves after the Wiedemann–Franz law. Only room temperature was compared.", "total_at_300_k_w_per_m_k": 5.44, "electrons_part_at_300_k_w_per_m_k": 4.88, "their_lorenz_number_v2_per_k2": 2.5e-08, "vibrations_part_at_300_k_w_per_m_k": 0.56, "total_by_temperature_w_per_m_k": {"100 K": 2.0, "150 K": 2.9, "200 K": 3.76, "250 K": 4.61, "300 K": 5.44, "400 K": 7.1, "500 K": 8.75, "600 K": 10.4}}, "thermopower": {"method": "The same Kubo–Greenwood sums, in r²SCAN without spin, by our plane-wave PAW DFT code.", "known_error": "It isn't converged in the mesh or the broadening, and halving or doubling that flipped its sign in about a third of 270 alloys. In three papers' nine glasses, eight of them based on Ca or Ga, its sign was right, and its root-mean-square error was 4 µV/K, against 6 for guessing zero. It didn't follow their changes with composition.", "at_300_k_microvolt_per_k": -3.6, "its_standard_error_over_the_cells": 2.0, "at_other_broadenings_microvolt_per_k": {"0.05 eV": -2.8, "0.2 eV": -2.3}}, "density_of_states": {"method": "Our sums over the same levels, in r²SCAN without spin, by our plane-wave PAW DFT code, each broadened by exp(−x²/s²) with s = 0.15 eV, and counting both spins.", "known_error": "It wasn't checked against measurements. A measured Sommerfeld coefficient is larger than the bare one, by the electrons' coupling to vibrations and spins.", "at_the_fermi_level_per_ev_and_atom": 0.46, "bare_sommerfeld_coefficient_mj_per_k2_and_mole_of_atoms": 1.1, "by_depth_below_the_fermi_level_per_ev_and_atom": {"0.5 eV": 0.49, "1 eV": 0.54, "1.5 eV": 0.6, "2 eV": 0.7, "2.5 eV": 0.75, "3 eV": 0.79, "3.5 eV": 0.8, "4 eV": 0.77, "4.5 eV": 0.68, "5 eV": 0.56, "5.5 eV": 0.44, "6 eV": 0.36, "6.5 eV": 0.26, "7 eV": 0.19, "7.5 eV": 0.2, "8 eV": 0.13}}, "thermodynamics": {"method": "Our harmonic sums over the modes of cells 1 and 2, in r²SCAN without spin, by our plane-wave PAW DFT code, at constant volume and with no part for electrons or spins.", "known_error": "They weren't checked against measurements. They leave out anharmonicity, expansion, the glass transition and the configurational entropy.", "heat_capacity_j_per_g_k": {"100 K": 0.126, "150 K": 0.175, "200 K": 0.209, "250 K": 0.234, "300 K": 0.252, "400 K": 0.275, "500 K": 0.288, "600 K": 0.296}, "vibrational_entropy_at_300_k_j_per_k_and_mole_of_atoms": 22.8, "zero_point_energy_mev_per_atom": 60.3}, "notes_on_the_results": {"remarks": ["One melt gave no relaxation. The relaxation stalled."]}, "run_times": ["r²SCAN ground state and Kubo–Greenwood sums in our DFT code, 5 runs (100 atoms): 121 to 160 s each on 16 vCPUs (AMD EPYC).", "r²SCAN relaxation, perturbation theory and Allen–Feldman sums in our DFT code, 2 runs (100 atoms): 484 to 492 s each on 16 vCPUs (AMD EPYC)."]}